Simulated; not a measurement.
{"material": "amorphous Ge₁₉S₇₅Se₆", "family": "selector and phase-change alloys", "design": {"base": "S", "second": "Ge", "second_percent": 19, "third": "Se", "third_percent": 6, "fourth": null, "fourth_percent": 0}, "nominal_atomic_percent": {"Ge": 19.0, "S": 75.0, "Se": 6.0}, "method": "One cell of this glass, which learned potentials quenched from the melt and DFT then relaxed. One cell's values scatter about the glass's. The melts were cooled under a load, which was chosen to bring six trial glasses near their measured densities. So fast a quench leaves more disorder than a real glass has, and the composition may really crystallise or unmix. VASP then calculated the cells in r²SCAN+rVV10 at one k-point, without spin. A cell counts as relaxed if no force is over 0.15 eV/Å. A learned potential proposes how the ions follow a strain or a field, and directions in which it slides are pinned. That can leave one cell's modulus a fifth too high. The moduli are Voigt's averages, an upper bound. Neighbours are counted within 0.4 Å of the sum of their covalent radii but not across four-membered rings, and their means are over the atoms. The mean bond length averages each kind of bond's median. The formation energy is from the elements' crystals and molecules, whose runs had their own cutoff and k-meshes, with no correction. The electrons' responses are plain r²SCAN's. The spectrum is of independent electrons on a finer mesh, with the empty bands raised by HSE06's shift. Tauc's line is fitted where α is 100,000 to 400,000 per cm. The index is at 1550 nm, from that spectrum alone. The index leaves out the defects' absorption, below the Tauc gap or under 0.25 eV in r²SCAN. A nearly gapless cell's index can be a fifth from the others'.", "check_against_measurements": {"summary": "Against measurements on chalcogenide films and glasses, this method's mean error, and its root-mean-square error in a change, were: density 3% low and 4% (32 cases, and 1 with no value); Young's modulus 14% low and 20% (32 cases); index 7% high and 11% (18 cases); dielectric constant κ 4% high and 24% (8 cases, and 2 with no value); Tauc gap 22% low and 29% (27 cases). Over amorphous materials of all sorts, they were 1% high and 2% for 50 bond lengths, and 1% high and 13% for 53 coordination numbers. Between like materials the Tauc gap did no better than predicting no change. There were too few cases to judge dielectric constant κ. No formation energy or thermal conductivity was compared.", "properties": {"density": {"bar": "met", "least_change_taken_as_resolved": "10%"}, "Young's modulus": {"bar": "missed, with an error in a change of 20%, against a bar of 13% and 44% for predicting no change", "least_change_taken_as_resolved": "22%"}, "refractive index": {"bar": "missed, with an error in a change of 11%, against a bar of 3.5% and 22% for predicting no change", "least_change_taken_as_resolved": "13%"}, "mean bond length": {"bar": "missed, with an error in a change of 2.7% among films, against a bar of 2% and 22% for predicting no change", "least_change_taken_as_resolved": "4%"}, "mean coordination number": {"bar": "missed, with an error in a change of 13% (15% among films), against a bar of 10% and 69% for predicting no change", "least_change_taken_as_resolved": "17%"}}, "failed": {"Tauc gap, between like materials": "an error in a change of 29%, against a bar of 9% and 24% for predicting no change"}}, "atoms_in_the_cell": {"Ge": 19, "S": 75, "Se": 6}, "density_g_per_cm3": 2.4, "youngs_modulus_gpa": 7.346, "mean_coordination": 2.38, "mean_bond_length_angstrom": 2.185, "formation_energy_ev_per_atom": -0.126, "static_dielectric_constant": 4.785, "refractive_index": 2.003, "tauc_gap_ev": 2.439, "bulk_modulus_gpa": 5.905, "shear_modulus_gpa": 2.841, "electronic_dielectric_constant": 3.998, "hse06_gap_between_levels_at_gamma_ev": 2.981, "failures": [], "structure_from_the_learned_potential": {"cubic_cell_side_angstrom": 14.227, "positions_angstrom": {"Ge": [[5.244, 13.586, 6.789], [12.277, 7.989, 9.293], [12.262, 4.499, 2.777], [3.044, 13.064, 4.104], [5.973, 0.062, 3.496], [11.134, 3.295, 5.088], [12.947, 5.994, 14.169], [6.109, 2.583, 1.361], [6.151, 5.417, 2.024], [4.77, 8.134, 5.782], [2.393, 5.774, 6.137], [0.89, 8.189, 12.957], [6.469, 8.207, 2.754], [13.199, 9.079, 1.421], [5.284, 5.656, 7.964], [6.262, 3.059, 8.611], [6.029, 0.233, 13.032], [9.291, 3.292, 7.237], [10.865, 5.459, 9.309]], "S": [[8.169, 1.926, 8.566], [9.17, 5.433, 7.869], [1.926, 11.699, 12.231], [11.814, 7.896, 0.163], [7.781, 9.037, 11.514], [0.648, 12.999, 11.186], [1.089, 8.703, 0.897], [10.75, 11.226, 3.426], [0.412, 14.026, 6.105], [4.659, 1.692, 9.338], [12.344, 2.359, 3.488], [10.825, 9.187, 3.65], [8.884, 13.196, 12.332], [7.542, 12.974, 13.879], [3.318, 12.744, 13.24], [9.167, 0.993, 12.424], [13.796, 9.622, 11.797], [3.107, 8.324, 12.558], [6.178, 4.911, 9.863], [6.301, 7.508, 7.273], [3.663, 11.986, 2.253], [4.538, 13.498, 11.68], [3.749, 6.679, 11.555], [10.759, 7.197, 10.737], [12.743, 6.061, 8.281], [1.51, 1.265, 13.558], [12.938, 0.339, 0.83], [0.563, 7.06, 6.014], [7.303, 1.636, 11.801], [12.676, 0.573, 13.114], [3.143, 9.126, 6.964], [12.187, 10.505, 6.889], [7.513, 1.243, 2.421], [1.068, 3.285, 13.043], [13.016, 13.047, 11.998], [12.908, 11.251, 0.97], [7.311, 7.598, 12.899], [5.687, 9.555, 4.346], [11.744, 5.418, 4.72], [5.817, 3.948, 6.625], [5.696, 12.342, 2.346], [11.414, 2.582, 7.162], [3.874, 12.065, 5.906], [7.721, 9.505, 1.433], [11.376, 4.433, 13.835], [0.132, 6.15, 12.467], [7.177, 4.273, 0.396], [0.192, 3.537, 6.692], [1.877, 3.662, 5.564], [12.665, 12.235, 8.013], [4.865, 3.766, 2.781], [3.915, 5.046, 12.827], [4.71, 1.356, 0.174], [12.812, 3.26, 10.943], [0.997, 3.093, 8.649], [3.914, 0.882, 3.839], [7.502, 6.372, 3.513], [6.973, 14.03, 5.446], [8.518, 7.995, 0.277], [10.495, 4.803, 1.432], [0.01, 8.926, 9.921], [10.875, 3.461, 10.351], [12.833, 8.675, 3.6], [3.912, 6.412, 4.663], [8.903, 3.151, 5.045], [4.923, 9.967, 9.936], [0.841, 0.944, 1.144], [0.391, 12.612, 7.599], [13.878, 1.994, 9.654], [2.685, 3.669, 11.877], [4.978, 7.192, 1.417], [10.99, 9.468, 8.154], [3.091, 5.815, 8.26], [10.893, 11.467, 1.387], [14.053, 5.293, 1.767]], "Se": [[6.459, 12.855, 8.687], [1.521, 9.008, 5.509], [3.732, 1.078, 7.451], [0.668, 13.018, 4.15], [6.14, 10.51, 11.694], [6.323, 10.556, 8.331]]}}, "structure_relaxed_by_dft": {"cubic_cell_side_angstrom": 14.337, "positions_angstrom": {"Ge": [[5.218, 13.714, 6.848], [12.59, 7.888, 9.325], [12.299, 4.584, 2.715], [2.999, 13.243, 4.161], [5.901, 0.182, 3.563], [11.204, 3.395, 5.089], [13.034, 6.055, 14.188], [5.991, 2.736, 1.414], [6.092, 5.582, 2.081], [4.776, 8.257, 5.882], [2.415, 5.848, 6.193], [1.014, 8.11, 12.997], [6.471, 8.376, 2.856], [13.386, 9.112, 1.335], [5.353, 5.689, 7.975], [6.335, 3.067, 8.66], [5.965, 0.4, 13.182], [9.385, 3.358, 7.305], [11.018, 5.426, 9.384]], "S": [[8.264, 1.954, 8.608], [9.256, 5.478, 8.013], [2.062, 11.75, 12.294], [11.974, 8.014, 0.034], [7.923, 9.214, 11.756], [0.722, 12.959, 11.221], [1.175, 8.739, 0.811], [11.012, 11.087, 3.574], [0.466, 14.135, 6.266], [4.79, 1.637, 9.417], [12.352, 2.441, 3.438], [11.135, 9.046, 3.71], [8.735, 13.436, 12.404], [7.467, 13.265, 14.035], [3.336, 12.892, 13.353], [9.105, 1.09, 12.436], [14.166, 9.564, 11.72], [3.245, 8.107, 12.668], [6.253, 4.956, 9.878], [6.375, 7.537, 7.271], [3.622, 12.202, 2.285], [4.523, 13.717, 11.808], [3.805, 6.452, 11.608], [11.08, 7.156, 10.828], [12.857, 5.947, 8.246], [1.411, 1.141, 13.704], [12.79, 0.286, 0.599], [0.576, 7.144, 6.24], [7.213, 1.837, 11.96], [12.755, 0.397, 12.971], [3.18, 9.246, 7.113], [12.292, 10.545, 6.973], [7.415, 1.438, 2.509], [1.043, 3.215, 13.293], [13.202, 12.891, 12.041], [13.092, 11.313, 1.065], [7.456, 7.771, 13.138], [5.681, 9.712, 4.455], [11.824, 5.515, 4.674], [5.834, 3.936, 6.663], [5.65, 12.558, 2.408], [11.528, 2.682, 7.177], [3.835, 12.205, 5.944], [7.788, 9.673, 1.585], [11.399, 4.557, 13.866], [0.208, 6.078, 12.549], [7.09, 4.413, 0.439], [0.242, 3.549, 6.713], [1.922, 3.726, 5.601], [12.767, 12.308, 8.008], [4.754, 3.95, 2.818], [3.976, 4.757, 12.762], [4.597, 1.487, 0.229], [12.996, 3.262, 10.992], [1.045, 3.156, 8.678], [3.842, 0.978, 3.931], [7.479, 6.509, 3.573], [6.938, 14.211, 5.495], [8.608, 8.168, 0.44], [10.54, 4.95, 1.36], [0.271, 8.73, 9.899], [11.043, 3.418, 10.399], [13.146, 8.584, 3.511], [3.89, 6.569, 4.711], [8.963, 3.261, 5.119], [5.031, 10.008, 10.036], [0.609, 0.78, 1.104], [0.411, 12.669, 7.692], [14.066, 2.028, 9.697], [2.507, 3.532, 11.937], [4.983, 7.407, 1.48], [11.266, 9.438, 8.328], [3.158, 5.893, 8.305], [11.078, 11.439, 1.559], [14.108, 5.349, 1.7]], "Se": [[6.443, 12.932, 8.721], [1.524, 9.086, 5.692], [3.756, 1.12, 7.557], [0.628, 13.23, 4.243], [6.233, 10.637, 11.774], [6.325, 10.623, 8.343]]}}, "run_times": ["melt and quench on a learned NEP in LAMMPS, and an anneal on PET-MAD-S 1.6, 6 runs (100 atoms): 824 to 848 s each on 4 vCPUs (Intel Xeon).", "r²SCAN+rVV10 relaxation in VASP, 6 runs (100 atoms): 386 to 1,359 s each on 16 vCPUs (AMD EPYC, Intel Xeon).", "r²SCAN response to a field in VASP, 4 runs (100 atoms): 1,056 to 2,231 s each on 16 vCPUs (AMD EPYC, Intel Xeon).", "r²SCAN+rVV10 force constants in VASP, 4 runs (100 atoms): 393 to 1,055 s each on 16 vCPUs (AMD EPYC, Intel Xeon).", "r²SCAN+rVV10 elastic constants in VASP, 4 runs (100 atoms): 1,055 to 1,180 s each on 16 vCPUs (AMD EPYC).", "HSE06 levels in VASP, 4 runs (100 atoms): 130 to 198 s each on 16 vCPUs (AMD EPYC, Intel Xeon).", "r²SCAN optical spectrum in VASP, 4 runs (100 atoms): 356 to 1,224 s each on 16 vCPUs (AMD EPYC, Intel Xeon).", "r²SCAN+rVV10 elastic constants in VASP, with no result, 2 runs: 611 to 764 s each on 16 vCPUs (Intel Xeon)."]}